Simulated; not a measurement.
{"title": "On bare CoO(100), BBr₃ converts the oxide: one Co atom leaves with Br ligands, and the rest of the reagent stays", "sort": "conversion", "process": "A model of a step in thermal atomic layer etching. Materials and reagents are varied systematically, so this pair needn't be a known or workable etch.", "surface": "bare CoO(100). The reacting atom is one of the top Co atoms, chosen for its low coordination. It starts with 5 O as neighbours.", "notation": "Each energy is that of its equation's right side less the left, so it's negative where energy is released. What isn't in square brackets is a gas.", "series": [{"series": "On oxides, BBr₃ converts the oxide: a metal atom leaves with Br ligands, and the rest of the reagent stays", "what_changes": "the surface", "here": "bare CoO(100)"}, {"series": "On the (100) face of a rock-salt oxide, BBr₃ converts the oxide: a metal atom leaves with Br ligands, and the rest of the reagent stays", "what_changes": "the compound", "here": "CoO"}], "method": {"slab": "The slab was cut from the crystal, at r²SCAN+rVV10's lattice, as a stoichiometric and nonpolar one whose ending the learned potential PET-MAD chose. Both its sides were relaxed in r²SCAN+rVV10 before its lowest atoms were held. Its ions start in high spin, in an antiferromagnetic order. The searches for lower electronic states keep that order, and no Hubbard U is used. For this record DFT relaxed all but the 32 held atoms of the slab's 128 (Co₆₄O₆₄), in a periodic cell of 11.94 by 12.27 Å at 76° (1.42 nm²) that is 25 Å high.", "dft": "Plane-wave PAW DFT in our DFT code, with a cutoff of 570 eV (around which the plane waves fade out), the Γ point alone, Gaussian smearing of 0.02 eV and a dipole correction. Each gas is one molecule in a box, at the same cutoff. Structures were converged on r²SCAN+rVV10's own forces, to 0.03 eV/Å unless a doubt says otherwise, by our optimiser, in which a learned potential only chooses the next point. Each energy is then a single point with a search for lower electronic states, magnetic ones included. The values in HSE06-D3(BJ), rev-vdW-DF2 and RPBE are such single points on r²SCAN+rVV10's structures, and not those methods' own minima or saddles. RPBE has no dispersion term, so can put a state that dispersion binds, as it does a large adsorbed molecule, far too high.", "search": "Each changed surface was searched with the potential PET-MAD-S 1.6, learned from r²SCAN without spin, with D3(BJ) added, in 432 relaxations from random starts, short hot dynamics, ligands placed anew and hops of anions. That potential was shown Mg in place of Co. The lowest forms were then annealed and ranked again by a second learned potential, for further starts. Only forms in which every ligand is whole and bonded to some metal atom or the new centre, and no other metal atom has moved by over 1.6 Å, were counted. Those counts include a deeper search, from new starts and with more moves of anions, for the surface with 1 B in place of its Co atom, and 1 Br adsorbed. Molecules' shapes and spins were searched with the learned potential OrbMol-v2. DFT relaxed the lowest one or few of each, and its own lowest is given. A lower form may exist."}, "known_errors": ["This sort of step hasn't been checked against measurements on surfaces.", "A search with twice the effort and another seed led DFT to a form of one of the changed surfaces over 0.1 eV lower in 11 of 46 repeated cases (by up to 1.33 eV). Those repeats were made without any deeper search. On halides, slabs with 1.5 to 2.1 times the atoms changed 12 cases' energies by 0.076 eV on average (2.1% of their mean size), and by at most 0.22. VASP, on the same structures and where it found the same total moments, changed 26 cases' energies by 0.035 eV on average (1.3% of their mean size), and by at most 0.18. A finer k-mesh changed 24 cases' energies by 0.007 eV on average (0.2% of their mean size), and by at most 0.08.", "With two or more ligands on the atom, one search alone can miss a far lower form. ", "Molecules and crystals passed our check of the changes between like cases, against measured or tabulated enthalpies, which include the vibrations that these energies lack. r²SCAN+rVV10's mean errors, with their shares of the enthalpies' mean size, were 0.17 eV (5%) for 19 sublimations of halides, 0.10 eV (9%) for 13 gaseous dimers and adducts, 0.31 eV (33%) for 9 gas reactions that each exchange two to four F for Cl (half of it from InF₃ alone) and 0.33 eV (35%) for 4 reactions that form gaseous acetylacetonates. In the first two groups its values mostly lie above the enthalpies. On r²SCAN+rVV10's structures the four shares were 4, 8, 50 and 52% in HSE06-D3(BJ); 11, 10, 39 and 46% in rev-vdW-DF2; 43, 42, 41 and 53% in RPBE; 4, 5, 35 and 24% in ωB97M-V.", "Energies are electronic ones, extrapolated to no smearing, with no zero-point, thermal or entropy terms and no spin–orbit coupling. They hold for this slab and coverage, and the slab's size wasn't varied for this case.", "These are differences between minima. No barrier was calculated, nor any decomposition of the ligands, and each gas is the one written molecule, though some would condense or form larger ones.", "A conversion counts from the free reagent and the bare surface, so it includes the binding of all that stays. The merely adsorbed reagent may lie far lower, so a negative value doesn't show that the oxide is etched."], "values": [{"quantity": "energy of the conversion", "definition": "[the starting surface] + BBr₃ → [the surface with 1 B in place of its Co atom, and 1 Br adsorbed] + CoBr₂", "eV": {"r²SCAN+rVV10": -1.47, "HSE06-D3(BJ)": -1.42, "rev-vdW-DF2": -2.18, "RPBE": -2.17}, "agreement": "The 3 methods with dispersion agree on the sign, and span 0.76 eV, or 52% of r²SCAN+rVV10's value. RPBE, without dispersion, has the same sign as r²SCAN+rVV10."}], "notes": ["In rev-vdW-DF2 a slab has next to no gap where r²SCAN+rVV10 gives it one, so those values are less sure.", "HSE06-D3(BJ)'s values are less sure, since the program warned of the starting surface and the surface with 1 B in place of its Co atom, and 1 Br adsorbed (dispersion reference change).", "D3's coefficients for Co switch near these structures, by a step of about 0.08 eV for each such atom, so HSE06-D3(BJ)'s values, and any that build on them, are less sure."], "states": {"about": "All of these are r²SCAN+rVV10's, unless a key names another method. An atom's number is its place in the cell, and a bonded neighbour is any atom within about 1.3 times the sum of the covalent radii. Atoms' moments are Hirshfeld's. A slab's gap and edges are those of the whole thin slab at its k-points, surface states and underside included, so they aren't the material's own. Where a molecule has no bound empty level, its LUMO is a state of its box. The dipole is the whole cell's, and is positive where its positive end is on top. Numbers differ from state to state. Positions are those of the reacting atom, its ligands and their bonded neighbours, or of the atoms around a vacancy, with the vacuum along +z.", "each": [{"state": "the starting surface", "formula": "Co₆₄O₆₄", "bonded_neighbours_Å": {"Co55": "O103 2.09, O106 2.09, O81 2.10, O108 2.12, O105 2.12"}, "bonds_that_tie_it_to_the_surface_Å": {"Co55": [2.09, 2.09, 2.1, 2.12, 2.12]}, "bader_charges_e": {"Co55": 1.3}, "moments_muB": {"cell": 0.0, "Co55": 2.58, "sizes on the other Co": "2.53 to 2.58"}, "gap_eV": {"r²SCAN+rVV10": 1.05, "HSE06-D3(BJ)": 3.11}, "band_edges_from_the_vacuum_eV": {"r²SCAN+rVV10": {"highest_filled": -4.02, "lowest_empty": -2.96}, "HSE06-D3(BJ)": {"highest_filled": -5.07, "lowest_empty": -1.96}}, "dipole_e_Å": -0.01, "positions_Å": "Co55 2.99 6.04 12.30; O81 2.99 5.98 10.21; O103 1.49 7.51 12.33; O105 1.49 4.53 12.33; O106 4.48 7.51 12.33; O108 4.48 4.53 12.33"}, {"state": "BBr₃", "formula": "BBr₃", "bonded_neighbours_Å": {"B1": "Br4 1.90, Br3 1.90, Br2 1.90"}, "bader_charges_e": {"B1": 1.73, "Br4": -0.58}}, {"state": "the surface with 1 B in place of its Co atom, and 1 Br adsorbed", "formula": "Co₆₃BO₆₄Br", "other_starts_relaxed_by_dft_lie_higher_by_eV": [0.1, 0.14], "bonded_neighbours_Å": {"B128": "O102 1.38, O104 1.38, O80 1.43"}, "bonds_that_tie_it_to_the_surface_Å": {"B128": [1.38, 1.38, 1.43]}, "ligands'_bonds_to_metal_atoms_Å": ["Br: Br129–Co50 2.55, Br129–Co54 2.51"], "bader_charges_e": {"B128": 2.4, "Br129": -0.6}, "moments_muB": {"cell": -3.0, "B128": -0.01, "sizes on the other Co": "2.52 to 2.60"}, "gap_eV": {"r²SCAN+rVV10": 1.06, "HSE06-D3(BJ)": 3.12}, "band_edges_from_the_vacuum_eV": {"r²SCAN+rVV10": {"highest_filled": -4.73, "lowest_empty": -3.68}, "HSE06-D3(BJ)": {"highest_filled": -5.86, "lowest_empty": -2.74}}, "dipole_e_Å": -0.59, "positions_Å": "Co50 -0.23 5.72 12.75; Co54 -0.13 2.89 12.53; O80 2.99 6.04 10.60; O102 1.81 7.35 12.26; O104 1.67 4.94 12.24; B128 2.23 6.12 11.81; Br129 0.00 4.12 14.72"}, {"state": "CoBr₂", "formula": "CoBr₂", "bonded_neighbours_Å": {"Co1": "Br3 2.20, Br2 2.20"}, "bader_charges_e": {"Co1": 0.94, "Br2": -0.47, "Br3": -0.47}, "moments_muB": {"molecule": 3.0, "Co1": 2.56, "Br2": 0.22, "Br3": 0.22}, "homo_lumo_gap_eV": {"r²SCAN+rVV10": 1.88, "HSE06-D3(BJ)": 4.05}, "positions_Å": "Co1 8.00 8.03 8.02; Br2 9.59 9.17 7.03; Br3 6.41 6.90 9.03"}]}, "run_times": ["r²SCAN+rVV10 relaxation in our DFT code, with the learned potential PET-MAD choosing the steps, 5 runs (128 to 129 atoms): 1,036 to 2,905 s each on 16 vCPUs (AMD EPYC).", "r²SCAN+rVV10 single point in our DFT code, with a search for lower electronic states, 4 runs (128 to 129 atoms): 737 to 1,576 s each on 16 vCPUs (AMD EPYC).", "search for low forms with the learned potential PET-MAD and D3(BJ), 4 runs (129 atoms): 1,140 to 2,495 s each on 16 vCPUs (AMD EPYC).", "search for low forms with the learned potential PET-MAD and D3(BJ) (128 atoms): 2,340 s on 32 vCPUs (AMD EPYC).", "rev-vdW-DF2 single point in our DFT code, with a search for lower electronic states, 2 runs (128 to 129 atoms): 250 to 273 s each on 16 vCPUs (AMD EPYC).", "RPBE single point in our DFT code, with a search for lower electronic states, 2 runs (128 to 129 atoms): 360 to 866 s each on 16 vCPUs (AMD EPYC).", "HSE06-D3(BJ) single point in our DFT code, with a search for lower electronic states, 2 runs (128 to 129 atoms): 78 to 118 s each on one H200.", "search for a molecule's low forms with the learned potential OrbMol-v2, 2 runs (3 to 4 atoms): 11 to 16 s each on 8 vCPUs (AMD EPYC, Intel Xeon).", "r²SCAN+rVV10 relaxation of a molecule in our DFT code, with the learned potential OrbMol-v2 choosing the steps, 2 runs (3 to 4 atoms): 14 to 90 s each on 16 vCPUs (AMD EPYC).", "r²SCAN+rVV10 single point of a molecule in our DFT code, with a search for lower electronic states (4 atoms): 34 s on 8 vCPUs (AMD EPYC).", "rev-vdW-DF2 single point of a molecule in our DFT code, with a search for lower electronic states (4 atoms): 21 s on 8 vCPUs (AMD EPYC).", "RPBE single point of a molecule in our DFT code, with a search for lower electronic states (4 atoms): 10 s on 8 vCPUs (AMD EPYC).", "HSE06-D3(BJ) single point of a molecule in our DFT code, with a search for lower electronic states, 2 runs (3 to 4 atoms): 11 to 25 s each on one H200.", "ωB97M-V single point of a molecule in our DFT code, with a search for lower electronic states, 2 runs (3 to 4 atoms): 12 to 26 s each on one H200.", "anneals by molecular dynamics, and relaxations with a learned potential, and not DFT (129 atoms): 115 s on one shared H100.", "r²SCAN+rVV10 single point of a molecule in our DFT code, with a search for lower electronic states (3 atoms): 57 s on 16 vCPUs (AMD EPYC).", "rev-vdW-DF2 single point of a molecule in our DFT code, with a search for lower electronic states (3 atoms): 21 s on 16 vCPUs (AMD EPYC).", "RPBE single point of a molecule in our DFT code, with a search for lower electronic states (3 atoms): 17 s on 16 vCPUs (AMD EPYC)."]}